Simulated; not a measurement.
{"what": "The least recoil energy that knocks Cl off a surface, as in sputtering and in the ion step of plasma atomic layer etching", "surface": "bare Mo(100), then modified (added Cl: 8 in the cell, or 10.1 per nm²)", "kick": "It's given to the Cl atom, along the outward normal.", "series": "Other records change the material, its ending, the modifier, its coverage, the kicked atoms or the angle.", "method": "Born–Oppenheimer molecular dynamics in plane-wave PAW DFT, with r²SCAN in VASP, a cutoff of 400 eV and no dipole correction. It has a shifted 2×2 mesh, Gaussian smearing of 0.2 eV, whose free energy it follows, and the PAW files Cl and Mo.", "search": "The kicked atoms are given one common velocity, and the rest start still, at 0 K. Velocity Verlet moves them on VASP's forces, with no thermostat and a time step that keeps each move under about 0.1 Å. As bonds stretch, the electrons are solved again from spin-polarised starts, and a lower state is taken. A trial near the threshold then goes back to about where that state became the lower. The energy that it still gains is added to the outward motion of the kicked atoms and their ligands. A trial ends once the leading atom has turned back, or has come clear, with whatever it carries, by 2.5 Å more than the covalent radii's sum and at least 4 Å, or by 0.8 Å less once it's over the whole slab and pulled by under 0.2 eV/Å. One that does neither in 1.6 ps or 700 steps, or that nears the slab's next image, counts as not leaving. One that is clear counts as leaving if it has energy to spare. That is its kinetic energy along the normal, less the binding that remains and the numerical drift of the total energy, of which a hot molecule, or one with atoms that weren't kicked, is charged only its rise's share. The binding comes from the slab and the fragment calculated apart, each neutral and as it stands. Kicks are tried until one that takes it off and one that doesn't lie within 6%. That assumes that a stronger kick never does less, which can fail where the atom runs into others or can take them with it. Where that seemed likely, a weaker kick was tried too.", "limits": "This is one site and one direction, and counts only the first flight. What leaves is taken to be neutral, and the electrons stay in their lowest state that was found. Their total spin is free to change, which a real flight may be too quick for, and would then cost more. There are no vibrations, which would spread the threshold, and no spin–orbit coupling, which would lower it for a heavy open-shell atom. It isn't the ion energy at which sputtering begins, since an ion passes on only part of its energy, and that has to be turned outwards.", "check_against_measurements": "Three thresholds in r²SCAN were checked against electron-beam damage. A threshold's largest part is the energy to free an atom, which was checked by 24 elements' cohesive energies, without zero-point or spin–orbit terms. In r²SCAN those are a mean of 0.36 eV (6%) off, and the differences between elements 0.51 eV (25%), of which 94% have the right sign. The three thresholds meet the marks that were set beforehand, but those differences miss theirs, of 20%, so a comparison between elemental solids is rough. Its bonds to other elements weren't checked.", "slab": "Mo₅₆Cl₈, over 79 Å². The slab was cut from the bulk crystal, with 7 atomic layers. The lowest 2 are held at the bulk's places. The modified layer is the lowest, in r²SCAN+rVV10 in our DFT code, of those that learned potentials proposed after 17,985 trial structures. A plasma leaves a layer that is less ordered, and often thicker. Its lattice is r²SCAN+rVV10's, from our DFT code. Its free atoms were relaxed in r²SCAN in VASP, to a largest force of 0.03 eV/Å.", "threshold_in_r²SCAN": {"eV": 3.79, "between_eV": [3.777, 3.985], "found": "where the spare energy vanishes, by interpolation", "the_Cl_leaves_just_above_it_as": "Cl", "ratio_to_the_frozen_removal_energy": 0.98}, "doubts": ["Some of these results are doubtful; see the notes after them."], "the_kicked_atoms": {"about": "In r²SCAN, before the kick. Bonds are judged by distance, up to 1.25 times the covalent radii's sum, but none is counted between a compound's cations, and only one for an H on a non-metal. Bader's charges scatter by about 0.1 e between like atoms.", "kicked_mass_Da": 35.5, "depth_of_the_Cl_under_the_highest_atom_Å": 0.0, "bonds_to_the_rest_Å": {"Cl–Mo": [2.44, 2.44]}, "Bader_charges_e": {"the_kicked_Cl": -0.5, "mean_of_the_atoms_that_hold_it": {"Mo": 0.45}}}, "frozen_removal_energy": {"about": "The energy to take the kicked atoms far away with every atom frozen, theirs and the slab's, as single points on the r²SCAN structure. The slab and the free atoms are each neutral, and each the lowest that a few starting spins led to. The other methods start from r²SCAN's electronic states, and only rVV10 has long-range dispersion. Nothing relaxes, so it's more than a desorption energy.", "eV": {"r²SCAN": 3.86, "r²SCAN+rVV10": 4.1, "PBEsol": 4.21, "RPBE": 3.21}, "the_methods": "agree that it costs energy", "spread_eV": 1.0, "spread_%_of_r²SCAN's": 25.9, "moments_in_r²SCAN_μB": {"free Cl": 1, "the slab that is left": 0.3}}, "trials_in_r²SCAN": [{"kick_eV": 3.777, "outcome": "Cl comes clear, but would fall back", "after_fs": 100, "steps_calculated": 32, "highest_rise_Å": 2.75, "kinetic_energy_along_the_normal_eV": 0.54, "binding_that_remains_eV": 0.58, "spare_eV": -0.01, "gained_by_changes_of_spin_state_eV": 0.01, "drift_of_the_total_energy_%_of_the_kick": -0.7}, {"kick_eV": 3.985, "outcome": "Cl leaves", "after_fs": 99, "steps_calculated": 33, "highest_rise_Å": 2.89, "kinetic_energy_along_the_normal_eV": 0.7, "binding_that_remains_eV": 0.54, "spare_eV": 0.19, "gained_by_changes_of_spin_state_eV": 0.01, "drift_of_the_total_energy_%_of_the_kick": -0.7}, {"kick_eV": 5.71, "outcome": "Cl leaves", "after_fs": 78, "steps_calculated": 39, "highest_rise_Å": 3.29, "kinetic_energy_along_the_normal_eV": 2.29, "binding_that_remains_eV": 0.5, "spare_eV": 1.83, "gained_by_changes_of_spin_state_eV": 0.03, "drift_of_the_total_energy_%_of_the_kick": -0.7}], "the_slowest_flight_that_left": {"about": "In r²SCAN, after the kick of 3.985 eV. The rise, the kinetic energy and the pull are along the normal, for the centre of mass of the kicked atoms with any ligands that hung on them, less any that have broken away. Their moment is that within the PAW spheres, which hold only part of it.", "columns": ["fs", "rise_Å", "kinetic_energy_eV", "the_cell's_potential_energy_eV", "pull_back_eV_per_Å", "moment_μB"], "rows": [[13.12, 0.58, 3.14, 0.83, 2.01, 0.0], [24.69, 1.03, 2.31, 1.63, 1.68, 0.0], [41.26, 1.56, 1.54, 2.36, 1.2, 0.0], [57.94, 2.0, 1.09, 2.75, 0.81, 0.0], [81.78, 2.53, 0.8, 2.86, 0.35, 0.29]], "hardest_pull_eV_per_Å": 2.01, "at_a_rise_of_Å": 0.58, "as_Cl_comes_clear": {"angle_from_the_normal_deg": 0, "kinetic_energy_of_its_sideways_motion_eV": 0.0, "kinetic_energy_of_the_slab_eV": 0.36, "largest_move_of_an_atom_of_the_slab_Å": 0.3}}, "least_energy_of_a_particle_that_could_give_the_kick": {"about": "By the kinematics of one elastic head-on collision, from the r²SCAN threshold. They hold only for one direct hit from behind the atom, as by an electron that has crossed a thin foil, and aren't thresholds for a plasma's ions.", "an_ion_eV": {"He": 10.4, "Ne": 4.1, "Ar": 3.81, "Kr": 4.54, "Xe": 5.66}, "an_electron_keV": 58.0}, "tests_of_the_method": {"The frozen removal energy in r²SCAN on a shifted 4×4 mesh": {"eV": 3.88, "difference_eV": 0.02, "difference_%": 0.5}}, "structure": {"about": "In Å, with atoms counted from 0.", "cell": [[8.893, 0.0, 0.0], [0.0, 8.893, 0.0], [0.0, 0.0, 25.2]], "symbols": ["Mo", "Mo", "Mo", "Mo", "Mo", "Mo", "Mo", "Mo", "Mo", "Mo", "Mo", "Mo", "Mo", "Mo", "Mo", "Mo", "Mo", "Mo", "Mo", "Mo", "Mo", "Mo", "Mo", "Mo", "Mo", "Mo", "Cl", "Cl", "Mo", "Mo", "Mo", "Mo", "Mo", "Mo", "Mo", "Mo", "Mo", "Mo", "Cl", "Cl", "Mo", "Mo", "Mo", "Mo", "Mo", "Mo", "Mo", "Mo", "Mo", "Mo", "Cl", "Cl", "Mo", "Mo", "Mo", "Mo", "Mo", "Mo", "Mo", "Mo", "Mo", "Mo", "Cl", "Cl"], "positions": [[0.0, 2.223, 2.0], [2.223, 4.446, 2.0], [0.0, 6.67, 2.0], [2.223, 0.0, 2.0], [4.446, 2.223, 2.0], [6.67, 4.446, 2.0], [4.446, 6.67, 2.0], [6.67, 0.0, 2.0], [0.0, 0.0, 3.572], [2.223, 2.223, 3.572], [0.0, 4.446, 3.572], [2.223, 6.67, 3.572], [4.446, 0.0, 3.572], [6.67, 2.223, 3.572], [4.446, 4.446, 3.572], [6.67, 6.67, 3.572], [0.0, 6.67, 5.121], [0.0, 2.223, 5.121], [0.0, 4.447, 6.714], [0.0, 0.0, 6.714], [0.0, 2.223, 8.261], [0.0, 6.67, 8.261], [0.0, 0.0, 9.833], [0.0, 4.447, 9.833], [0.001, 6.67, 11.352], [0.001, 2.224, 11.352], [-1.111, 1.112, 13.214], [1.112, 7.782, 13.214], [2.223, 8.893, 5.121], [2.223, 4.446, 5.121], [2.223, 6.67, 6.714], [2.223, 2.223, 6.714], [2.223, 4.447, 8.261], [2.223, 8.893, 8.261], [2.223, 2.223, 9.833], [2.223, 6.67, 9.832], [2.224, 8.894, 11.352], [2.224, 4.447, 11.352], [1.112, 3.336, 13.214], [3.335, 10.005, 13.214], [4.446, 11.116, 5.121], [4.446, 6.67, 5.121], [4.446, 8.893, 6.714], [4.446, 4.447, 6.714], [4.446, 6.67, 8.261], [4.446, 11.116, 8.261], [4.446, 4.447, 9.832], [4.446, 8.893, 9.832], [4.447, 11.117, 11.352], [4.447, 6.67, 11.352], [3.335, 5.559, 13.214], [5.559, 12.228, 13.214], [6.67, 4.447, 5.121], [6.669, 0.0, 5.121], [6.669, 2.223, 6.714], [6.669, -2.223, 6.714], [6.669, 0.0, 8.261], [6.669, 4.447, 8.261], [6.67, -2.223, 9.833], [6.67, 2.223, 9.833], [6.67, 4.447, 11.352], [6.67, 0.001, 11.352], [5.558, -1.111, 13.214], [7.782, 5.559, 13.214]], "held_atoms": [0, 1, 2, 3, 4, 5, 6, 7, 8, 9, 10, 11, 12, 13, 14, 15], "kicked_atoms": [26], "direction_of_the_kick": [0, 0, 1], "moves_of_over_0.2_Å_by_the_end_of_the_trial_at_3.985_eV": {"Cl 26": [0.0, 0.0, 2.89], "Cl 27": [-0.21, 0.21, 0.01], "Cl 51": [0.21, -0.21, 0.01]}}, "notes_on_the_results": {"doubts": ["At 3.777 eV much binding remained where the trajectory stopped, 0.58 eV (15% of the kick). That usually means that the fragment still shares charge with the slab, which r²SCAN exaggerates. Any further loss to the slab is neglected."]}, "run_times": ["r²SCAN relaxation in VASP (64 atoms): 1,664 s on 32 vCPUs (AMD EPYC).", "single point in VASP (r²SCAN), 7 runs (63 to 64 atoms): 189 to 1,162 s each on 32 vCPUs (AMD EPYC, Intel Xeon).", "single points of a free atom or molecule in VASP, in several spin states (r²SCAN) (1 atoms): 31 s on 16 vCPUs (AMD EPYC).", "a leg of a r²SCAN trajectory in VASP, 5 runs (64 atoms): 2,069 to 6,385 s each on 32 vCPUs (AMD EPYC, Intel Xeon).", "single points in VASP (r²SCAN, r²SCAN+rVV10, PBEsol, RPBE), 2 runs (63 to 64 atoms): 319 to 336 s each on 32 vCPUs (AMD EPYC).", "single points of a free atom or molecule in VASP, in several spin states (r²SCAN, r²SCAN+rVV10, PBEsol, RPBE) (1 atoms): 41 s on 16 vCPUs (AMD EPYC).", "r²SCAN single point in VASP, with Bader's charges by critic2 (64 atoms): 304 s on 32 vCPUs (AMD EPYC)."]}